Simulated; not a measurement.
{"formula": "MgNiGe", "space_group": "Pnma", "property": "orbital make-up of the electronic states", "method": {"name": "r²SCAN, with Löwdin's projections of the states", "program": "our DFT code", "known_error": "In our tests on 61 crystals, our DFT code and VASP agreed within 0.05 eV on a centre and 1 point on a share nine times in ten, but another choice of orbitals often changes a share by 10 to 60% of itself, and typically moves a centre by 0.1 eV, or by 0.3 for an early metal's d and 0.7 for a metal's p."}, "notes": ["Our DFT code projects the states on free atoms' orbitals, made orthogonal by Löwdin's method, and our own script averages over energy, so counts and shares are approximate.", "A shell's centre is the mean energy of the middle 80% of its filled states, over all its element's atoms, and its marks are the means around their 10% and 90% points. Its count includes its share of the bonds, so a formally empty shell has one too.", "Energies are from the Fermi level, and states are counted down to −12 eV, or −17 for Ge 4s and Ge 4p. A shell may have gaps between its marks, so its centre is a mean and needn't be a level. Weight in a distant band can pull a mark far out, and the centre too.", "Densities of states are of both spins, and are converged to about 5%, except beside narrow peaks and in dips. Those at the Fermi level are averaged over about 0.1 eV, so beside a steep edge they take in its tail.", "The rest of the states lies in shells that aren't named, such as most elements' outer s, or in no orbital, as between the atoms. Most metals' empty p shells aren't projected on, so their neighbours' counts and shares take in part of that weight."], "caution": "The crystal's structure or ground state is in some doubt; see the notes after the results.", "structure": {"cell": {"a": 6.449, "b": 4.044, "c": 6.879}, "sites": [["Mg", "4c", 0.0035, 0.25, 0.1886], ["Ni", "4c", 0.3464, 0.25, 0.9444], ["Ge", "4c", 0.2094, 0.25, 0.6175]], "relaxed_in": "r²SCAN", "starting_structure": "a calculated one from the Open Quantum Materials Database"}, "values": {"filled_shells": {"Ni 3d": {"electrons_per_atom": 9.0, "centre_eV": -2.26, "lower_mark_eV": -3.7, "upper_mark_eV": -1.1}, "Ge 4s": {"electrons_per_atom": 1.6, "centre_eV": -9.35, "lower_mark_eV": -10.9, "upper_mark_eV": -4.3}, "Ge 4p": {"electrons_per_atom": 3.7, "centre_eV": -3.68, "lower_mark_eV": -5.8, "upper_mark_eV": -0.9}}, "states_at_the_fermi_level_per_eV_per_atom": 0.39, "mean_states_per_eV_per_atom_in_ranges_from_the_fermi_level": {"−1.5 to 0 eV": 0.5, "−0.3 to 0 eV": 0.35, "0 to 0.3 eV": 0.43, "0 to 1.5 eV": 0.35}, "shares_at_the_fermi_level_percent": {"Ni 3d": 44, "Ge 4p": 39, "Ge 4s": 4, "the rest": 13}, "states_at_the_fermi_level_per_eV_per_atom_of_its_element": {"Ni 3d": 0.52, "Ge 4s": 0.042, "Ge 4p": 0.45}}, "ground_state": {"method": "r²SCAN", "program": "our DFT code", "energy_above_hull_meV_per_atom": 0, "magnetic_order": "none"}, "notes_on_the_results": {"notes": ["Within 1.5 eV of the Fermi level the density of states, per eV and atom and averaged over about 0.1 eV, is highest (0.85) at the lower end of that range. Within 1.5 eV of the Fermi level it is lowest (0.24) at the upper end of that range.", "The remaining notes are on the crystal's structure and ground state.", "The crystal's relaxation moved far from the starting structure."]}, "run_times": {"this_property": ["Our DFT code, r²SCAN single point with density of states (12 atoms, 270 k-points, 1,600-point k-mesh for the density of states): 31 s on 16 vCPUs (AMD EPYC)."]}}